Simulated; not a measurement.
{"formula": "Rb3Sr2SbO6", "space_group": "C2/m", "property": "relaxed structure and formation energy", "method": {"name": "r²SCAN", "program": "dft", "known_error": "On oxides and halides in our tests, it missed measured formation enthalpies by 0.07 eV per atom and volumes by 1% on average. Its competing phases and elements may have used any of our builds. Put on one zero, their energies agreed within 0.13 meV per atom in nine of ten, but about one magnetic run in fifty ended in another state."}, "notes": ["A learned potential took the relaxation's first steps, and DFT finished it. No distortion of lower symmetry was looked for, except any that an order of spins or orbitals brings, so the crystal may be unstable against one.", "The values with spin–orbit coupling rest on a further run, with no atom moved. All the others leave it out.", "The hull is built from a list of measured and predicted phases of these elements, in the same method. Most of those were relaxed by a learned potential and then loosely by DFT, which in a few left the potential's cell as it was.", "A label such as Rb1 counts that element's sites, in the structure's order.", "The formation energy is relative to bcc Rb, fcc Sr (ferromagnetic in r²SCAN, unlike the real metal; the moments lower that metal by about 8 meV per Sr atom), rhombohedral Sb and O₂ molecules.", "Our list of phases has no other structure of this formula, so none was compared.", "The gap in r²SCAN is typically 20 to 30% too narrow, by our tests."], "structure": {"cell": {"a": 6.176, "b": 10.679, "c": 6.75, "beta": 107.72}, "sites": [["Rb", "2a", 0, 0, 0], ["Rb", "4g", 0, 0.3315, 0], ["Sr", "4h", 0, 0.1666, 0.5], ["Sb", "2d", 0, 0.5, 0.5], ["O", "4i", 0.2855, 0, 0.6803], ["O", "8j", 0.1972, 0.3624, 0.6777]], "relaxed_in": "r²SCAN", "before_relaxation": {"source": "a calculated one from the Alexandria database", "space_group": "C2/m", "cell": {"a": 6.253, "b": 10.817, "c": 6.829, "beta": 107.78}, "sites": [["Rb", "2a", 0, 0, 0], ["Rb", "4g", 0, 0.3332, 0], ["Sr", "4h", 0, 0.1666, 0.5], ["Sb", "2d", 0, 0.5, 0.5], ["O", "4i", 0.284, 0, 0.6799], ["O", "8j", 0.1979, 0.3619, 0.678]]}}, "values": {"formation_energy_eV_per_atom": -2.123, "energy_above_hull_meV_per_atom": 0, "cohesive_energy_eV_per_atom": 4.24, "band_gap_eV": 2.9, "gap_is_direct": true, "least_direct_gap_eV": 2.9, "density_g_per_cm3": 5.09, "volume_Å3_per_atom": 17.67, "magnetic_order": "none", "formation_energy_with_spin_orbit_eV_per_atom": -2.119, "band_gap_with_spin_orbit_eV": 2.9, "least_direct_gap_with_spin_orbit_eV": 2.9, "dimensions_of_bonding": 3, "is_polar": false, "nearest_neighbours_Å": {"Sb–O": 2.05, "Sr–O": 2.53, "Rb–O": 2.81}, "neighbours": {"Rb1": "6 O (4 at 2.81 and 2 at 3.18 Å)", "Rb2": "6 O (2 at 2.81, 2 at 2.82 and 2 at 3.17 Å)", "Sr": "6 O (4 at 2.53 and 2 at 2.54 Å)", "Sb": "6 O at 2.05 Å [SbO₆ octahedron]", "O1": "1 Sb at 2.05 Å, 2 Sr at 2.54 Å and 3 Rb (2 at 2.81 and 1 at 3.18 Å)", "O2": "1 Sb at 2.05 Å, 2 Sr at 2.53 Å and 3 Rb (1 at 2.81, 1 at 2.82 and 1 at 3.17 Å)"}, "shortest_distances_of_other_pairs_Å": {"Rb–Rb": 3.54, "Sr–Sr": 3.56, "Sr–Sb": 3.56, "Rb–Sr": 3.81, "Rb–Sb": 3.82}, "lowest_mixture_of_other_formulas": [{"formula": "Rb3SbO4", "space_group": "Pnma", "share_of_atoms": 0.667, "formation_energy_eV_per_atom": -1.695, "structure_is_from": "Alexandria"}, {"formula": "SrO", "space_group": "Fm-3m", "share_of_atoms": 0.333, "formation_energy_eV_per_atom": -2.976, "structure_is_from": "the Materials Project"}], "energy_above_that_mixture_meV_per_atom": -1}, "notes_on_the_results": {"notes": ["Through its 6 O, Sr shares edges with 3 Sr and 3 Sb. Through its 6 O, Sb shares edges with 6 Sr. That count leaves out Rb.", "The relaxed crystal is itself among the listed phases, one from Alexandria.", "No moments survive from a start with parallel spins.", "The band gap is direct, at Γ. The valence bands are as high at the zone-boundary point k = (0, 0, 0.5), to within 0.01 eV. Here k is in the reciprocal axes of the conventional cell."]}, "run_times": {"relaxation_and_ground_state": ["The learned potential PET-MAD, first guess at the structure, which DFT may not use (12 atoms): 23 s on 4 vCPUs (Intel Xeon).", "r²SCAN single point, 3 runs (12 atoms): from 5 s (30 k-points) to 21 s (180 k-points) on 4 vCPUs, summing to 47 s.", "r²SCAN relaxation (12 atoms, 45 k-points, 5 steps): 10 s on 4 vCPUs (AMD EPYC).", "r²SCAN single point with band energies (12 atoms, 45 k-points, bands at 118 k-points): 13 s on 16 vCPUs (AMD EPYC).", "r²SCAN single point with band energies, 2 runs (12 atoms, 45 k-points): 9 s (bands at 29 k-points) and 9 s (bands at 10 k-points) on 4 vCPUs (AMD EPYC).", "r²SCAN+SOC single point with band energies (12 atoms, 30 k-points, bands at 11 k-points): 6 s on 16 vCPUs (AMD EPYC).", "Together these used 12 vCPU-minutes."]}}